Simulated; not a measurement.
{"series": "Si(CH3)(OC(CH3)(CHC(CH3)(O)))* → acac* + SiCH3* (acac is acetylacetonate, C5H7O2), on the clean faces of conductors", "what_changes": "the face", "about": "These values are gathered from the members' own records, and the series may have further members that aren't given here. A pair of members is compared in the methods that have both. The methods disagree on it if two put it in opposite orders, each by more than any stated margin, and it's otherwise too close to tell if one is within that margin. Signs are counted likewise. A percentage is null where the mean size is within the margin. Agreement between methods doesn't show that they're right.", "quantities": [{"quantity": "the reaction's energy, in eV", "methods_and_checks": ["Plane-wave PAW DFT. rev-vdW-DF2 made the structures and vibrations, from starts that learned potentials proposed, and r²SCAN+rVV10, optB88-vdW and RPBE are single points on those structures. optB88-vdW is close kin to rev-vdW-DF2, so their agreement shows little, and RPBE has no dispersion, so it binds large fragments too weakly. A star marks what is adsorbed. Each fragment is alone in its cell on a clean face, where a film that grows is crowded and rough. Energies are electronic, with no zero-point energy unless they say so. Against 9 binding energies of H, O and small molecules on Ru, Rh and Ir, derived from measurements, the mean absolute error was 0.33 eV (29% of the mean size) in rev-vdW-DF2, 0.49 (43%) in r²SCAN+rVV10, 0.33 (29%) in optB88-vdW and 0.29 (25%) in RPBE. In rev-vdW-DF2, all of them were too strong. RPBE's error is mostly that of NH₃ and two alkanes, which it binds too weakly or not at all. In rev-vdW-DF2, 7 differences between them of over 0.2 eV (0.61 on average) were 25% off, and 100% had the right sign. So rev-vdW-DF2 missed our pass mark (0.2 eV and 25%, with differences under 50% off and 85% right in sign). Trends between faces are barely tested. No measured case had a halogen, a precursor or a large ligand, or was on Mo or a compound."], "members": [{"member": "Co(0001)", "rev-vdW-DF2": 0.17, "r²SCAN+rVV10": 0.24, "optB88-vdW": 0.18, "RPBE": 0.04}, {"member": "Cu(111)", "rev-vdW-DF2": 0.57, "r²SCAN+rVV10": 0.39, "optB88-vdW": 0.61, "RPBE": 0.4}, {"member": "Ir(111)", "rev-vdW-DF2": 0.21, "r²SCAN+rVV10": 0.18, "optB88-vdW": 0.28, "RPBE": 0.05}, {"member": "Mo(110)", "rev-vdW-DF2": -0.76, "r²SCAN+rVV10": -0.83, "optB88-vdW": -0.76, "RPBE": -0.95}, {"member": "Ni(111)", "rev-vdW-DF2": 0.34, "r²SCAN+rVV10": 0.22, "optB88-vdW": 0.39, "RPBE": 0.24}, {"member": "Pt(111)", "rev-vdW-DF2": 0.63, "r²SCAN+rVV10": 0.6, "optB88-vdW": 0.7, "RPBE": 0.46}, {"member": "Ru(0001)", "rev-vdW-DF2": -0.06, "r²SCAN+rVV10": -0.08, "optB88-vdW": 0.0, "RPBE": -0.18}], "agreement": {"margin": 0.05, "all methods but RPBE": {"on_each_member's_sign": {"agree": 6, "disagree": 0, "too_close_to_tell": 1}, "on_each_pair's_order": {"agree": 18, "disagree": 1, "too_close_to_tell": 2}}, "all methods": {"on_each_member's_sign": {"agree": 4, "disagree": 0, "too_close_to_tell": 3}, "on_each_pair's_order": {"agree": 18, "disagree": 1, "too_close_to_tell": 2}}, "r²SCAN+rVV10 against rev-vdW-DF2": {"on_each_member's_sign": {"agree": 7, "disagree": 0}, "on_each_pair's_order": {"agree": 18, "disagree": 0, "too_close_to_tell": 3}, "mean_difference": -0.0543, "mean_absolute_difference_as_percent_of_the_mean_size": 19.0, "mean_absolute_difference_in_changes_between_members_as_percent_of_their_mean_size": 17.7}, "optB88-vdW against rev-vdW-DF2": {"on_each_member's_sign": {"agree": 6, "disagree": 0, "too_close_to_tell": 1}, "on_each_pair's_order": {"agree": 20, "disagree": 0, "too_close_to_tell": 1}, "mean_difference": 0.0429, "mean_absolute_difference_as_percent_of_the_mean_size": 10.9, "mean_absolute_difference_in_changes_between_members_as_percent_of_their_mean_size": 6.2}, "RPBE against rev-vdW-DF2": {"on_each_member's_sign": {"agree": 5, "disagree": 0, "too_close_to_tell": 2}, "on_each_pair's_order": {"agree": 20, "disagree": 0, "too_close_to_tell": 1}, "mean_difference": -0.149, "mean_absolute_difference_as_percent_of_the_mean_size": 38.0, "mean_absolute_difference_in_changes_between_members_as_percent_of_their_mean_size": 7.3}}}, {"quantity": "the barrier, as the rise from the reactants to the highest of them, the top and the products, in eV", "methods_and_checks": ["Plane-wave PAW DFT. rev-vdW-DF2 made the structures and vibrations, from starts that learned potentials proposed, and r²SCAN+rVV10, optB88-vdW and RPBE are single points on those structures. optB88-vdW is close kin to rev-vdW-DF2, so their agreement shows little, and RPBE has no dispersion, so it binds large fragments too weakly. A star marks what is adsorbed. Each fragment is alone in its cell on a clean face, where a film that grows is crowded and rough. Energies are electronic, with no zero-point energy unless they say so. Against 15 barriers of small molecules on Ru, Rh, Ir and NiAl, derived from measurements (three are those of functionals that match molecular beams, one of them RPBE), the mean absolute error was 0.41 eV (46% of the mean size) in rev-vdW-DF2, 0.50 (55%) in r²SCAN+rVV10, 0.35 (39%) in optB88-vdW and 0.16 (18%) in RPBE. On average rev-vdW-DF2 put the 7 from the gas 0.56 eV (77%) too low, the 5 splittings on the surface 0.29 eV (31%) too low and the 3 recombinations 0.28 eV (22%) too high. In rev-vdW-DF2, 29 differences between them of over 0.2 eV (0.87 on average) were 58% off, and 86% had the right sign. So rev-vdW-DF2 missed our pass mark (0.2 eV and 25%, with differences under 50% off and 85% right in sign). RPBE met it. Trends between faces are barely tested. No measured case had a halogen, a precursor or a large ligand, or was on Mo or a silicide."], "members": [{"member": "Co(0001)", "rev-vdW-DF2": 0.58, "r²SCAN+rVV10": 0.68, "optB88-vdW": 0.58, "RPBE": 0.62}, {"member": "Cu(111)", "rev-vdW-DF2": 0.72, "r²SCAN+rVV10": 0.61, "optB88-vdW": 0.76, "RPBE": 0.81}, {"member": "Ir(111)", "rev-vdW-DF2": 0.59, "r²SCAN+rVV10": 0.64, "optB88-vdW": 0.63, "RPBE": 0.59}, {"member": "Mo(110)", "rev-vdW-DF2": 0.03, "r²SCAN+rVV10": 0.06, "optB88-vdW": 0.02, "RPBE": 0.01}, {"member": "Ni(111)", "note": "On a rigid slab the saddle has no imaginary mode, so its lowest one is left out of the rates.", "rev-vdW-DF2": 0.69, "r²SCAN+rVV10": 0.65, "optB88-vdW": 0.71, "RPBE": 0.68}, {"member": "Pt(111)", "rev-vdW-DF2": 0.96, "r²SCAN+rVV10": 1.08, "optB88-vdW": 0.94, "RPBE": 0.66}, {"member": "Ru(0001)", "rev-vdW-DF2": 0.53, "r²SCAN+rVV10": 0.48, "optB88-vdW": 0.57, "RPBE": 0.45}], "agreement": {"margin": 0.05, "all methods but RPBE": {"on_each_member's_sign": {"agree": 6, "disagree": 0, "too_close_to_tell": 1}, "on_each_pair's_order": {"agree": 14, "disagree": 1, "too_close_to_tell": 6}}, "all methods": {"on_each_member's_sign": {"agree": 6, "disagree": 0, "too_close_to_tell": 1}, "on_each_pair's_order": {"agree": 11, "disagree": 2, "too_close_to_tell": 8}}, "r²SCAN+rVV10 against rev-vdW-DF2": {"on_each_member's_sign": {"agree": 6, "disagree": 0, "too_close_to_tell": 1}, "on_each_pair's_order": {"agree": 14, "disagree": 1, "too_close_to_tell": 6}, "mean_difference": 0.0143, "mean_absolute_difference_as_percent_of_the_mean_size": 12.2, "mean_absolute_difference_in_changes_between_members_as_percent_of_their_mean_size": 32.9}, "optB88-vdW against rev-vdW-DF2": {"on_each_member's_sign": {"agree": 6, "disagree": 0, "too_close_to_tell": 1}, "on_each_pair's_order": {"agree": 18, "disagree": 0, "too_close_to_tell": 3}, "mean_difference": 0.0157, "mean_absolute_difference_as_percent_of_the_mean_size": 4.1, "mean_absolute_difference_in_changes_between_members_as_percent_of_their_mean_size": 9.8}, "RPBE against rev-vdW-DF2": {"on_each_member's_sign": {"agree": 6, "disagree": 0, "too_close_to_tell": 1}, "on_each_pair's_order": {"agree": 15, "disagree": 1, "too_close_to_tell": 5}, "mean_difference": -0.04, "mean_absolute_difference_as_percent_of_the_mean_size": 13.2, "mean_absolute_difference_in_changes_between_members_as_percent_of_their_mean_size": 43.6}}}]}